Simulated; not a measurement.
{"formula": "Na4Mn3CrSe8", "space_group": "R-3m", "property": "electric field gradients and quadrupole couplings", "method": {"name": "r²SCAN", "program": "dft", "known_error": "In our tests on 74 crystals, none a known magnet or with a U, 83 quadrupole couplings lay typically 10% from the measured ones, but small ones can be far off, and in four salts with nearly degenerate d orbitals Fe's Mössbauer splittings were mostly 1.6 to 3 times too large."}, "notes": ["The gradients are for atoms at rest. Vzz is the tensor's principal value of largest size. A coupling is the size of eQVzz/h, for the isotope's tabulated quadrupole moment Q (Stone, IAEA, INDC(NDS)-0833, 2021). A site's number counts its element's sites in the structure's order.", "The gradients are those of the magnetic state, whose order, uneven filling of the orbitals or slight distortion can give a site a gradient or an asymmetry that the structure's symmetry forbids. Where it makes a site's atoms differ, the largest is given. An NQR line leaves out the hyperfine field of that order, which would split it.", "The remaining notes are on the crystal's structure and ground state.", "Without a U, r²SCAN can turn an insulating sulfide or selenide with moments into a metal, as r²SCAN did GaV₄S₈ in our tests, though most such metals had no gap in HSE06 either.", "r²SCAN can give a metal moments that are too large, or that the real one lacks, and can choose the wrong order."], "caution": "Some of these results are doubtful; see the notes after them.", "structure": {"cell": {"a": 7.57, "c": 20.543}, "sites": [["Na", "3a", 0, 0, 0], ["Na", "9e", 0.5, 0, 0], ["Mn", "9d", 0.5, 0, 0.5], ["Cr", "3b", 0, 0, 0.5], ["Se", "6c", 0, 0, 0.2359], ["Se", "18h", 0.1639, 0.8361, 0.5683]], "relaxed_in": "r²SCAN", "starting_structure": "a calculated one from the Alexandria database"}, "values": {"sites": {"Na1": {"Vzz_1e21_V_per_m2": -0.3, "asymmetry": 0.0, "Vzz_axis": "along c", "isotope": "23Na", "quadrupole_coupling_size_MHz": 0.76, "highest_NQR_line_MHz": 0.38}, "Na2": {"Vzz_1e21_V_per_m2": -0.43, "asymmetry": 0.37, "Vzz_axis": "along c", "isotope": "23Na", "quadrupole_coupling_size_MHz": 1.08, "highest_NQR_line_MHz": 0.55}, "Mn": {"Vzz_1e21_V_per_m2": 0.61, "asymmetry": 0.25, "isotope": "55Mn", "quadrupole_coupling_size_MHz": 4.87, "highest_NQR_line_MHz": 1.44}, "Cr": {"Vzz_1e21_V_per_m2": 0.53, "asymmetry": 0.0, "isotope": "53Cr", "quadrupole_coupling_size_MHz": 1.91, "highest_NQR_line_MHz": 0.956}, "Se1": {"Vzz_1e21_V_per_m2": -6.28, "asymmetry": 0.0}, "Se2": {"Vzz_1e21_V_per_m2": -4.21, "asymmetry": 0.9}}}, "ground_state": {"method": "r²SCAN", "program": "dft", "energy_above_hull_meV_per_atom": 2, "magnetic_order": "ferromagnetic"}, "notes_on_the_results": {"notes": ["At Mn, Cr, Se1 and Se2, a coarser mesh of k-points may change the gradient by up to a quarter, or by 0.04 × 10²¹ V/m² where it is small.", "Where the asymmetry is near 1, Vzz's sign and axis say little."]}, "run_times": {"this_property": ["r²SCAN single point with electric field gradients, 2 runs (16 atoms, spin-polarised): 84 s (700 k-points) and 87 s (320 k-points) on 16 vCPUs (Intel Xeon)."]}}